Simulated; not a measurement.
{"title": "Dissociative adsorption, on bare Rh(111): Hf(NMe₂)₄ dissociates at its bond to NMe₂", "sort": "dissociative adsorption", "process": "Steps of this sort occur in chemical vapour and atomic layer deposition. These molecules and this surface are one of many combinations that were calculated for comparison, and need not be a working process.", "equation": "Hf(NMe₂)₄ → Hf(NMe₂)₃* + NMe₂*", "notation": "A star marks what is bound to the surface. NMe₂ is dimethylamido.", "surface": "bare Rh(111)", "molecules": ["Hf(NMe₂)₄, tetrakis(dimethylamido)hafnium (TDMAH)"], "series": [{"series": "on several surfaces: Hf(NMe₂)₄ dissociates at its bond to NMe₂", "what_changes": "the surface", "here": "bare Rh(111)"}, {"series": "on bare Rh(111): M(NMe₂)₄ dissociates at its bond to NMe₂", "what_changes": "the central atom M", "here": "Hf"}, {"series": "on bare Rh(111): HfL₄ dissociates at its bond to L", "what_changes": "the ligand L", "here": "NMe₂"}], "method": {"slab": "The slab was cut from the bulk crystal, with 4 atomic layers. The lowest 2 are held at the bulk's places. The cell has r²SCAN+rVV10's own lattice constants. For this record DFT relaxed all but the 32 held atoms of the slab's 64 (Rh₆₄), in a periodic cell of 10.71 by 10.71 Å at 120° (0.99 nm²) that is 25 Å high.", "dft": "Plane-wave PAW DFT in our DFT code, with a cutoff of 510 eV (around which the plane waves fade out), a 3×3 mesh of k-points centred on Γ, Gaussian smearing of 0.2 eV and a dipole correction. Each gas is one molecule in a box, at the same cutoff. Structures were converged on r²SCAN+rVV10's own forces, to 0.03 eV/Å unless a doubt says otherwise, by our optimiser, in which a learned potential only chooses the next point. Each energy is then a single point with a search for lower electronic states, magnetic ones included. That search keeps the metal's magnetic order. The values in rev-vdW-DF2 and RPBE are such single points on r²SCAN+rVV10's structures, and not those methods' own minima or saddles. RPBE has no dispersion term, so can put a state that dispersion binds, as it does a large adsorbed molecule, far too high.", "search": "Paths were searched with the potential PET-MAD (PET-MAD-S 1.6, learned from r²SCAN without spin), with D3(BJ) added. From 6 choices of reacting atoms it relaxed 224 poses with the bonds half made, tried to climb from 32 of them to saddles, and drove the bonds from 20 other starts, and found 30 paths, repeats included. The choices were of these sorts: over one Rh atom; with the molecule's Hf brought to a Rh atom bonded to nine Rh, and its N to a Rh atom bonded to nine Rh; with only the ligand brought to a Rh atom bonded to nine Rh. A second learned potential made 191 further searches for saddles and relaxed 200 poses of the adsorbed gas. 10 of the lowest paths were then tried in DFT. The record gives one that runs downhill from the gas if there is one, and otherwise the lowest, preferring those without side reactions. Each saddle has a negative curvature in DFT, and was followed down on both sides. A lower path, or another reaction altogether, may exist. Any barrier between the gas and the path's start wasn't searched for in DFT.", "zero_point_terms": "They are harmonic, from the vibrations of 14 atoms at and around the reacting bonds, with all the others held. Each is for r²SCAN+rVV10's own states, and needn't suit a method whose value is between others. None is given for a value whose free molecule isn't wholly among those atoms.", "warnings": "The optimiser's points go through the program's interface for dynamics, which can warn of a trajectory's energy whenever the search jumps to an unrelated structure. A real change of electronic state at a given structure shows against its single point, and is then listed as a doubt."}, "known_errors": ["This sort of step missed our check against measurements. Against 10 barriers from the gas to the dissociation of H₂, CH₄ and NH₃ on elemental metals, derived from experiments, r²SCAN+rVV10 was off by 0.34 eV on average (55% of their mean size), and too low in 9. Of 24 differences over 0.3 eV between those cases, r²SCAN+rVV10 had the right sign in 24, and was off by 0.26 eV (35%) on average. Most of the references are for a rigid face, where ours relaxes. That of H₂ on Ru is on the way in from the gas, where ours is a later saddle. No precursor was checked.", "In 97 random steps of this kind, searched with one potential, a second search with twice the tries found a path more than 0.1 eV lower, or one with no barrier, in 16, where barriers averaged 0.9 eV. Three slower ones hadn't ended, and neither search can find a mechanism that wasn't among its routes.", "On our structures, mostly of non-metals, VASP's single points repeated 133 of r²SCAN+rVV10's barriers to 0.008 eV on average (1% of their mean size), and 159 reaction energies to 0.012 eV (1%). A finer k-mesh moved such values by under 0.01 eV on average (under 1%), and by 0.17 eV at most.", "Energies are electronic ones, extrapolated to no smearing, with no zero-point, thermal or entropy terms and no spin–orbit coupling. They hold for this slab and coverage, and the slab's size wasn't varied for this case."], "doubts": ["Some of these results are doubtful; see the notes after them."], "reacting_bonds": {"site_and_mechanism": "with only the ligand brought to a Rh atom bonded to nine Rh", "bonds_to_break": ["Hf65–N76"], "pairs_that_the_search_drew_together": ["N76–Rh55"]}, "outcome": "One saddle was found on the path.", "values": [{"quantity": "barrier", "definition": "The energy of the saddle less that of the adsorbed complex. The path itself starts 0.62 eV above the latter, and no barrier between those two was calculated.", "eV": {"r²SCAN+rVV10": 0.83, "rev-vdW-DF2": 0.78, "RPBE": 0.79}, "agreement": "The slab's 2 methods with dispersion span 0.05 eV, or 6% of r²SCAN+rVV10's value.", "zero_point_term_to_add_eV": {"r²SCAN+rVV10": -0.03}}, {"quantity": "saddle's energy from the gas", "definition": "The energy of the saddle less that of the reactants apart. It's negative where the saddle lies below the gas's level.", "eV": {"r²SCAN+rVV10": -3.24, "rev-vdW-DF2": -2.5, "RPBE": 1.12}, "agreement": "The slab's 2 methods with dispersion agree on the sign, and span 0.74 eV, or 23% of r²SCAN+rVV10's value. RPBE, without dispersion, has the opposite sign to r²SCAN+rVV10."}, {"quantity": "reverse barrier", "definition": "The energy of the saddle less that of the path's end.", "eV": {"r²SCAN+rVV10": 0.09, "rev-vdW-DF2": 0.1, "RPBE": 0.09}, "agreement": "The slab's 2 methods with dispersion span 0.01 eV.", "zero_point_term_to_add_eV": {"r²SCAN+rVV10": -0.02}}, {"quantity": "largest rise", "definition": "Each method's own largest rise from one state to a later one, between the reactants and the products, among the states that it calculated. In r²SCAN+rVV10 it's from the adsorbed complex to the saddle.", "eV": {"r²SCAN+rVV10": 0.83, "rev-vdW-DF2": 0.78, "RPBE": 1.12}, "agreement": "The slab's 2 methods with dispersion span 0.05 eV, or 6% of r²SCAN+rVV10's value.", "zero_point_term_to_add_eV": {"r²SCAN+rVV10": -0.03}}, {"quantity": "adsorption energy", "definition": "The energy of the adsorbed complex less that of the reactants apart. It's negative where the gas binds, before it reacts. Only places near the reacting sites were searched.", "eV": {"r²SCAN+rVV10": -4.06, "rev-vdW-DF2": -3.27, "RPBE": 0.33}, "agreement": "The slab's 2 methods with dispersion agree on the sign, and span 0.79 eV, or 19% of r²SCAN+rVV10's value. RPBE, without dispersion, has the opposite sign to r²SCAN+rVV10."}, {"quantity": "reaction energy", "definition": "The energy of the path's end less that of the reactants apart. It's negative where the step releases energy. The product is the minimum in which this path ends, and may not be the lowest.", "eV": {"r²SCAN+rVV10": -3.33, "rev-vdW-DF2": -2.59, "RPBE": 1.03}, "agreement": "The slab's 2 methods with dispersion agree on the sign, and span 0.74 eV, or 22% of r²SCAN+rVV10's value. RPBE, without dispersion, has the opposite sign to r²SCAN+rVV10."}, {"quantity": "reaction energy to the lowest product found", "definition": "The same equation's energy, to the lowest product of a separate search over sites and conformers, which a learned potential proposed and DFT relaxed. No path to that product was calculated. This case's series take this value. Its route or site, before it relaxed: over one Rh atom. In it Hf65 is bonded to N94, N76, N85, Rh50, Rh62 and Rh51; N67 is bonded to C66, C68, Rh59 and Rh55.", "eV": {"r²SCAN+rVV10": -3.97, "rev-vdW-DF2": -3.23, "RPBE": 0.47}, "agreement": "The slab's 2 methods with dispersion agree on the sign, and span 0.74 eV, or 19% of r²SCAN+rVV10's value. RPBE, without dispersion, has the opposite sign to r²SCAN+rVV10."}], "notes": ["No rate is given, since the barrier or the vibrations that were calculated don't support one.", "In rev-vdW-DF2 the atoms' moments differ much from r²SCAN+rVV10's in the surface before the step, the saddle, the path's end and the adsorbed complex.", "In RPBE the atoms' moments differ much from r²SCAN+rVV10's in the surface before the step, the saddle, the path's end and the adsorbed complex."], "states": {"about": "All of these are r²SCAN+rVV10's, unless a key names another method. An atom's number is its place in the cell, and a bonded neighbour is any atom within about 1.3 times the sum of the covalent radii, which at a saddle can be a mere contact. Energies count from the surface before the step, with any arriving gas far away. An imaginary wavenumber is from DFT's curvature along a direction that the optimiser's model gave, so its size is a lower limit. Atoms' moments are Hirshfeld's. Where a molecule has no bound empty level, its LUMO is a state of its box. A d band's centre is taken from 10 eV below the Fermi level to 5 eV above. The dipole is the whole cell's, and is positive where its positive end is on top.", "in_order": [{"state": "the surface before the step", "is": "a minimum", "bonded_neighbours_Å": {"Rh55": "9 Rh at 2.66 to 2.68"}, "bader_charges_e": {"Rh55": -0.05}, "moments_muB": {"cell": 0.5, "Rh55": -0.46}, "work_function_eV": 5.22, "d_band_centres_from_the_fermi_level_eV": {"Rh55": -1.95}, "cell's_moment_by_method_muB": {"r²SCAN+rVV10": 0.5, "rev-vdW-DF2": 0.0, "RPBE": 0.0}, "dipole_e_Å": 0.01}, {"state": "the arriving gas", "is": "a molecule of HfC₈H₂₄N₄", "lengths_Å": {"Hf65–N76": 2.03}, "bonded_neighbours_Å": {"Hf65": "N94 2.03, N67 2.03, N76 2.03, N85 2.04", "N76": "C75 1.44, C77 1.45, Hf65 2.03"}, "bader_charges_e": {"Hf65": 2.4, "N76": -1.27}, "homo_lumo_gap_eV": {"r²SCAN+rVV10": 4.44}}, {"state": "the adsorbed complex", "is": "a minimum off the path, the lowest that was found with the gas whole, which may lie at another site", "energy_eV": -4.06, "lengths_Å": {"Hf65–N76": 2.08, "Hf65–Rh55": 2.77, "Hf65–Rh59": 2.82}, "bonded_neighbours_Å": {"Rh55": "N85 2.19, 9 Rh at 2.66 to 2.82, Hf65 2.77", "Rh59": "N94 2.17, 9 Rh at 2.65 to 2.82, Hf65 2.82", "Hf65": "N76 2.08, N94 2.14, N67 2.14, N85 2.14, Rh55 2.77, Rh59 2.82, Rh60 2.82", "N76": "C75 1.44, C77 1.45, Hf65 2.08"}, "bader_charges_e": {"Rh55": -0.05, "Rh59": -0.02, "Hf65": 2.3, "N76": -1.24, "sum over the atoms from the gas": 0.26}, "moments_muB": {"cell": 1.7, "Rh55": -0.1, "Rh59": -0.1, "Hf65": 0.0, "N76": 0.0}, "work_function_eV": 3.35, "dipole_e_Å": 1.02, "other_bonds_since_the_reactants": "Rh55–Hf65, Rh55–N85, Rh59–Hf65, Rh59–N94, Rh60–Hf65 and Rh60–N67 formed"}, {"state": "the path's start", "is": "a minimum", "energy_eV": -3.45, "lengths_Å": {"Hf65–N76": 2.38, "N76–Rh55": 2.98}, "other_bonds_since_the_reactants": "Rh51–Hf65, Rh51–N94, Rh55–Hf65, Rh56–Hf65, Rh56–N67, Rh59–N76 and Rh60–Hf65 formed"}, {"state": "the saddle", "is": "a saddle", "energy_eV": -3.24, "lengths_Å": {"Hf65–N76": 2.71, "N76–Rh55": 2.37}, "imaginary_wavenumber_per_cm": 60, "bonded_neighbours_Å": {"Rh55": "N76 2.37, Hf65 2.58, 9 Rh at 2.58 to 2.79", "Hf65": "N85 2.09, N67 2.14, N94 2.14, N76 2.71, Rh55 2.58, Rh56 2.76, Rh51 2.84", "N76": "C75 1.47, C77 1.47, Rh59 2.18, Rh55 2.37, Hf65 2.71"}, "bader_charges_e": {"Rh55": -0.18, "Hf65": 2.25, "N76": -1.07, "sum over the atoms from the gas": 0.25}, "moments_muB": {"cell": 1.84, "Rh55": -0.13, "Hf65": 0.01, "N76": -0.01}, "work_function_eV": 3.28, "dipole_e_Å": 1.07, "other_bonds_since_the_reactants": "Rh51–Hf65, Rh51–N94, Rh55–Hf65, Rh56–Hf65, Rh56–N67 and Rh59–N76 formed"}, {"state": "the path's end", "is": "a minimum", "energy_eV": -3.33, "lengths_Å": {"Hf65–N76": 3.18, "N76–Rh55": 2.19}, "bonded_neighbours_Å": {"Rh55": "N76 2.19, Hf65 2.59, 9 Rh at 2.61 to 2.93", "Hf65": "N85 2.08, N94 2.12, N67 2.13, Rh55 2.59, Rh51 2.71, Rh56 2.77", "N76": "C75 1.47, C77 1.47, Rh59 2.06, Rh55 2.19"}, "bader_charges_e": {"Rh55": -0.17, "Hf65": 2.19, "N76": -0.99, "sum over the atoms from the gas": 0.27}, "moments_muB": {"cell": 2.1, "Rh55": -0.08, "Hf65": 0.01, "N76": 0.0}, "work_function_eV": 3.18, "dipole_e_Å": 1.12, "other_bonds_since_the_reactants": "Rh51–Hf65, Rh51–N94, Rh55–Hf65, Rh56–Hf65, Rh56–N67 and Rh59–N76 formed"}]}, "structures": {"about": "Positions in Å of the reacting groups and the atoms that hold them, with the vacuum along +z. The slab is periodic in its plane, so two bonded atoms may be printed a cell apart. The minima and saddles are r²SCAN+rVV10's.", "the path's start": "Rh51 2.69 1.52 12.71; Rh55 5.35 1.51 12.43; Rh56 4.05 3.95 12.72; Rh59 7.93 1.57 12.74; Rh60 6.71 3.88 12.46; Hf65 4.89 2.30 14.87; C66 5.36 5.29 15.17; N67 4.27 4.37 14.85; C68 3.05 4.96 15.41; H69 5.25 6.25 14.61; H70 5.36 5.56 16.23; H71 6.34 4.87 14.91; H72 3.09 4.97 16.51; H73 2.16 4.43 15.08; H74 2.95 6.00 15.06; C75 7.41 0.37 15.39; N76 7.19 1.69 14.78; C77 8.03 2.64 15.52; H78 7.25 0.42 16.47; H79 6.72 -0.38 14.96; H80 8.43 0.01 15.20; H81 8.01 3.62 15.04; H82 9.08 2.31 15.52; H83 7.68 2.72 16.56; C84 5.06 0.83 17.66; N85 4.98 2.10 16.95; C86 4.90 3.16 17.94; H87 5.14 -0.01 16.98; H88 4.17 0.67 18.28; H89 5.93 0.80 18.33; H90 4.83 4.14 17.47; H91 4.02 3.04 18.59; H92 5.79 3.16 18.59; C93 1.83 1.73 15.57; N94 2.97 1.20 14.81; C95 3.09 -0.22 15.19; H96 1.55 2.71 15.22; H97 0.96 1.07 15.43; H98 2.08 1.77 16.64; H99 4.00 -0.68 14.76; H100 3.13 -0.32 16.28; H101 2.22 -0.79 14.83", "the saddle": "Rh51 2.63 1.51 12.70; Rh55 5.41 1.55 12.62; Rh56 4.00 3.95 12.72; Rh59 7.99 1.55 12.59; Rh60 6.71 3.91 12.45; Hf65 4.32 2.23 14.86; C66 5.15 5.26 15.26; N67 4.06 4.36 14.88; C68 2.82 4.95 15.40; H69 5.03 6.24 14.74; H70 5.12 5.47 16.34; H71 6.12 4.86 14.99; H72 2.84 5.00 16.50; H73 1.94 4.40 15.07; H74 2.71 5.98 15.01; C75 7.12 0.22 15.17; N76 6.90 1.50 14.47; C77 7.51 2.55 15.30; H78 6.79 0.30 16.22; H79 6.55 -0.59 14.70; H80 8.18 -0.05 15.16; H81 7.51 3.51 14.77; H82 8.57 2.30 15.49; H83 7.00 2.65 16.27; C84 4.73 0.58 17.55; N85 4.64 1.87 16.89; C86 4.72 2.91 17.90; H87 4.72 -0.25 16.84; H88 3.90 0.43 18.26; H89 5.66 0.50 18.14; H90 4.61 3.90 17.46; H91 3.93 2.79 18.66; H92 5.68 2.89 18.43; C93 1.20 1.79 15.40; N94 2.42 1.24 14.81; C95 2.51 -0.16 15.26; H96 0.99 2.78 15.01; H97 0.34 1.15 15.15; H98 1.30 1.84 16.50; H99 3.45 -0.63 14.94; H100 2.42 -0.21 16.35; H101 1.69 -0.76 14.82", "the path's end": "Rh51 2.60 1.50 12.70; Rh55 5.44 1.56 12.85; Rh56 3.99 3.96 12.71; Rh59 8.04 1.54 12.54; Rh60 6.70 3.91 12.46; Hf65 4.01 2.25 14.89; C66 5.07 5.24 15.32; N67 3.96 4.38 14.90; C68 2.72 5.01 15.39; H69 5.00 6.22 14.81; H70 5.03 5.42 16.40; H71 6.03 4.80 15.06; H72 2.74 5.09 16.49; H73 1.84 4.46 15.07; H74 2.62 6.03 14.97; C75 7.20 0.20 15.11; N76 7.04 1.44 14.34; C77 7.45 2.54 15.23; H78 6.74 0.31 16.09; H79 6.71 -0.66 14.61; H80 8.26 -0.04 15.23; H81 7.47 3.49 14.68; H82 8.47 2.35 15.59; H83 6.79 2.61 16.10; C84 4.65 0.36 17.42; N85 4.54 1.67 16.82; C86 4.71 2.69 17.85; H87 4.61 -0.43 16.67; H88 3.86 0.18 18.16; H89 5.61 0.25 17.96; H90 4.58 3.69 17.44; H91 3.98 2.56 18.66; H92 5.71 2.64 18.31; C93 0.89 1.83 15.32; N94 2.14 1.26 14.82; C95 2.20 -0.13 15.29; H96 0.73 2.84 14.94; H97 0.03 1.22 14.99; H98 0.89 1.85 16.42; H99 3.15 -0.60 15.01; H100 2.08 -0.16 16.38; H101 1.39 -0.73 14.84"}, "notes_on_the_results": {"doubts": ["In r²SCAN+rVV10 this slab is slightly lower with weak magnetic moments, which are probably an artefact of the functional.", "The path's start lies 0.62 eV above the adsorbed complex. No path up to it was converged, so a higher saddle may lie there. Or a much easier way may start from that complex.", "In the saddle the molecule comes within 2.8 Å of its periodic image, so the values are those of a crowded layer."]}, "run_times": ["search for the step's paths with the learned potential PET-MAD and D3(BJ) (101 atoms): 4,381 s on 16 vCPUs (Intel Xeon).", "first guesses at the step's saddles with the learned potential PET-MAD and D3(BJ) (101 atoms): 472 s on 16 vCPUs (Intel Xeon).", "searches for saddles and their ends with a learned potential, and not DFT, 3 runs (101 atoms): 19 to 55 s each on one shared H100.", "turning groups about their bonds, with no energies: 3 s on 4 vCPUs (AMD EPYC).", "relaxations with a learned potential, and not DFT, 2 runs (101 atoms): 48 to 61 s each on one shared H100.", "checks of the proposed structures with the learned potential PET-MAD and D3(BJ), 2 runs (101 atoms): 21 to 143 s each on 8 vCPUs (AMD EPYC, Intel Xeon).", "r²SCAN+rVV10 relaxation in our DFT code, with the learned potential PET-MAD choosing the steps, 2 runs (64 atoms): 170 to 716 s each on 16 vCPUs (AMD EPYC, Intel Xeon).", "r²SCAN+rVV10 single point in our DFT code, with a search for lower electronic states, 2 runs (64 atoms): 416 to 2,194 s each on 16 vCPUs (AMD EPYC).", "r²SCAN+rVV10 relaxation of a molecule in our DFT code, with the learned potential PET-MAD choosing the steps (37 atoms): 147 s on 16 vCPUs (AMD EPYC).", "r²SCAN+rVV10 single point of a molecule in our DFT code, with a search for lower electronic states (37 atoms): 45 s on 16 vCPUs (AMD EPYC).", "r²SCAN+rVV10 search for saddles and their ends in our DFT code, with the learned potential PET-MAD choosing the steps (101 atoms): 16,762 s on 32 vCPUs (Intel Xeon).", "r²SCAN+rVV10 single point in our DFT code, with a search for lower electronic states, 11 runs (101 atoms): 299 to 765 s each on 32 vCPUs (AMD EPYC, AMD EPYC 9755, Intel Xeon).", "r²SCAN+rVV10 relaxation in our DFT code, with the learned potential PET-MAD choosing the steps, 8 runs (101 atoms): 438 to 1,638 s each on 32 vCPUs (AMD EPYC, AMD EPYC 9755, Intel Xeon).", "search for the lowest product with the learned potential PET-MAD and D3(BJ) (101 atoms): 465 s on 16 vCPUs (Intel Xeon).", "rev-vdW-DF2 single point in our DFT code, with a search for lower electronic states (101 atoms): 452 s on 32 vCPUs (Intel Xeon).", "RPBE single point in our DFT code, with a search for lower electronic states (101 atoms): 328 s on 32 vCPUs (AMD EPYC).", "rev-vdW-DF2 single point of a molecule in our DFT code, with a search for lower electronic states (37 atoms): 27 s on 16 vCPUs (AMD EPYC).", "RPBE single point of a molecule in our DFT code, with a search for lower electronic states (37 atoms): 30 s on 16 vCPUs (Intel Xeon).", "rev-vdW-DF2 single point in our DFT code, with a search for lower electronic states (64 atoms): 252 s on 16 vCPUs (AMD EPYC).", "RPBE single point in our DFT code, with a search for lower electronic states (64 atoms): 229 s on 16 vCPUs (AMD EPYC).", "rev-vdW-DF2 single points on 3 structures in our DFT code, with a search for lower electronic states (101 atoms): 515 s on 32 vCPUs (Intel Xeon).", "RPBE single points on 3 structures in our DFT code, with a search for lower electronic states (101 atoms): 1,054 s on 32 vCPUs (AMD EPYC 9755).", "r²SCAN+rVV10 force constants by finite differences in our DFT code, 3 runs (101 atoms): 4,233 to 7,567 s each on 32 vCPUs (AMD EPYC 9755, Intel Xeon).", "r²SCAN+rVV10 force constants by finite differences in our DFT code, 2 runs (37 to 64 atoms): 840 to 913 s each on 16 vCPUs (AMD EPYC)."]}